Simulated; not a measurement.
{"formula": "FeCO3", "space_group": "R-3c", "property": "relaxed structure and ground state", "method": {"name": "PBEsol", "program": "dft", "in_general": "The crystal is relaxed with density functional theory in a plane-wave PAW code, using PBEsol, a GGA functional, with spin. DFT starts from a learned potential's guess (PET-MAD or PET-OMat) where that lies near the starting structure, and from the starting structure too where the guess goes far. A few collinear magnetic orders are tried wherever a moment survives, and the relaxation keeps the starting symmetry unless such an order lowers it. All this is at 0 K, for perfectly ordered crystals, without zero-point energy, spin–orbit coupling, a Hubbard U or long-range dispersion forces."}, "values": {"volume_Å3_per_atom": 9.39, "density_g_per_cm3": 4.1, "formation_energy_eV_per_atom": -1.204, "band_gap_eV": 0.1, "least_direct_gap_eV": 0.1, "magnetic_order": "antiferromagnetic", "net_spin_moment_μB_per_formula_unit": 0.0, "largest_atomic_spin_moment_μB": 3.32}, "structure": {"cell": {"a": 4.663, "c": 14.964}, "sites": [["Fe", "6b", 0, 0, 0], ["C", "6a", 0, 0, 0.25], ["O", "18e", 0.2769, 0, 0.25]], "relaxed_in": "PBEsol", "starting_structure": "a measured one from the Crystallography Open Database", "before_relaxation": {"space_group": "R-3c", "cell": {"a": 4.687, "c": 15.383}, "sites": [["Fe", "6b", 0, 0, 0], ["C", "6a", 0, 0, 0.25], ["O", "18e", 0.2743, 0, 0.25]]}}, "measured": ["Measured at an unlisted temperature: a = 4.687 Å and c = 15.383 Å (Elliot, Acta Crystallographica B, 2010; COD 2104746). The relaxed volume is 3.7% smaller. In the measured cell, the relaxed fractional coordinates put every atom within 0.02 Å of its measured place."], "notes_on_the_results": {"notes": ["Relaxed FeCO₃: space group R-3c, 10 atoms in the primitive cell, 9.39 Å³ per atom, 4.10 g/cm³", "Neighbours: Fe has 6 O at 2.11 Å [FeO₆ octahedron]. C has 3 O at 1.29 Å. O has 1 C at 1.29 Å and 2 Fe at 2.11 Å. The shortest Fe–Fe distance is 3.67 Å.", "Formation energy: −1.204 eV per atom, from hcp Fe (space group P6_3/mmc, antiferromagnetic in PBEsol, unlike the real metal; PBEsol puts this form 37 meV per atom lower than bcc Fe), graphite (space group P6_3/mmc) and O₂ molecules.", "Magnetism: antiferromagnetic, with no net moment. Spins are opposed in 1/3 of the Fe–Fe pairs at 3.67 Å and in 2/3 at 4.66 Å. The spins form alternating (012) layers, 3.6 Å apart. The moments within atomic spheres, whose radii are about 0.4 of each atom's shortest bond and so grow with it, are Fe ±3.32; O ±0.05 and 0.00 μB.", "This is the lowest state found from 11 collinear starts. On the structure relaxed from parallel spins, rougher runs with fewer k-points give the states these energies in meV per Fe, by the share of Fe–Fe pairs that are opposed: this order (1/3 at 3.67 Å and 2/3 at 4.67 Å), −9.8; parallel, 0; half at 3.67 Å and 2/3 at 4.67 Å, +2.5; half at 3.67 Å and none at 4.67 Å, +10.4; all at 3.67 Å and none at 4.67 Å, +24. With each relaxed and with the full k-points, this state lies 14.3 meV per Fe below parallel spins. The list leaves out further states, from +12.6 up.", "This order strains the crystal by up to 1.2% and shifts atoms by up to 0.01 Å, which is averaged out in the structure above. Before that averaging, Fe has 6 O (2 at 2.09 and 4 at 2.12 Å).", "Band gap (PBEsol): 0.10 eV, direct. That is in the zone of the magnetic cell, which is twice as large as the crystal's primitive cell and folds its bands."]}, "run_times": {"this_calculation": ["PBEsol single point, 16 runs: from 2 s (10 atoms, 200 k-points, light settings) to 2.2 min (20 atoms, 100 k-points, spin-polarised, light settings) on 4 vCPUs (AMD EPYC), summing to 6.6 min.", "PBEsol single point (20 atoms, 686 k-points, spin-polarised): 55 s on 16 vCPUs (AMD EPYC).", "PBEsol relaxation, 4 runs (spin-polarised): from 15 s (10 atoms, 432 k-points, 6 steps) to 1.8 min (20 atoms, 200 k-points, 8 steps) on 16 vCPUs (AMD EPYC), summing to 3.9 min.", "PBEsol single point with band energies, 2 runs (20 atoms, 686 k-points, spin-polarised): 57 s (bands at 178 k-points) and 65 s (bands at 28 k-points) on 16 vCPUs (AMD EPYC).", "Together these used 2.3 vCPU-hours."]}}